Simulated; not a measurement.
{"formula": "UMn2Ge2", "space_group": "I4/mmm", "property": "optical response and colour of a metal", "method": {"name": "r²SCAN", "program": "dft", "known_error": "In our tests on 21 metals, its reflectance near 633 nm missed the measured one by 4 percentage points in the median, but by 19 to 28 in copper, TiN and AuAl₂, and in an earlier test by 38 in VN."}, "notes": ["The spectrum is that of independent particles, without local fields or spin–orbit coupling. The free electrons' damping isn't calculated, but taken as 0.1 eV. The transitions between bands are smeared by 0.1 eV, and their lifetimes, which would smooth peaks and dips, are left out.", "A reflectance is a flat surface's at normal incidence, and the colour is that of its mirror reflection in daylight. They and ε are means over polarisations. The film is free-standing and has that mean ε, and the sunlight is AM1.5G. The sphere is far smaller than the wavelength, and a value for a range is a mean over photon energy.", "These are the figures of the magnetic order that is given, and can change much with that order. The plasma energy and colour can be far off if the moments are false. Correlation, which makes the electrons of a narrow f band heavier, is left out, so the real plasma energies are probably lower. Its magnetic order, with its orbitals, has less symmetry than the structure, and so adds to any difference between polarisations. Domains, or warmth, would average that part out. r²SCAN misplaces the f levels of uranium, so the transitions from or to them are unreliable.", "The lowest plasmon is taken as the first energy at which ε₁ rises through zero with an ε₂ under 2, or under 5 if that zero is sharp. The strongest peak of energy loss can lie far higher. Over 8 eV ε₁ often grazes zero, so the plasmon can be many eV wide, and another zero could have counted. Its energy hasn't been tested against measurement.", "The remaining notes are on the crystal's structure and ground state.", "A partly filled 5f shell has several states in r²SCAN, and a calculation can end in one that is up to 0.1 eV per atom above the lowest, with another gap and another ranking of the magnetic orders. In our tests, r²SCAN's volumes for metals with moments on uranium ran from 4% too small to 7% too large.", "DFT can miss strong correlation in the 5f bands of uranium, so the real states at the Fermi level may be quite different.", "r²SCAN can give a metal moments that are too large, or that the real one lacks, and can choose the wrong order.", "r²SCAN's large moments on Mn made several metals' volumes over 5% too large in our tests."], "caution": "The crystal's structure or ground state is in some doubt; see the notes after the results.", "values": {"unscreened_plasma_energy_of_free_electrons_eV": 1.94, "polarisation_of_plasmon_and_onset": "along c", "lowest_plasmon_eV": 15.81, "interband_onset_eV": null, "reflectance_percent": {"450 nm": 44, "550 nm": 47, "633 nm": 48, "650 nm": 48}, "permittivity_at_633_nm": {"ε1": 7.0, "ε2": 19}, "interband_ε2": {"0.5 eV": 42, "0.75 eV": 29, "1 eV": 29, "1.25 eV": 21, "1.5 eV": 17, "2 eV": 19, "3 eV": 12, "5 eV": 11}, "colour_CIELAB": {"L*": 74, "a*": 0, "b*": 3, "C*": 3}, "sunlight_absorbed_by_an_opaque_piece_percent": 51, "daylight_through_a_10_nm_film_percent": 26, "width_of_hyperbolic_range_eV": null, "absorption_of_a_small_sphere_in_water_um2_per_um3": {"400 to 700 nm": 14, "700 to 1350 nm": 5.3}, "mean_interband_ε2_from_800_to_2500_nm": 26}, "structure": {"cell": {"a": 4.073, "c": 11.005}, "sites": [["U", "2a", 0, 0, 0], ["Mn", "4d", 0, 0.5, 0.25], ["Ge", "4e", 0, 0, 0.3841]], "relaxed_in": "r²SCAN", "starting_structure": "a measured one from the Crystallography Open Database"}, "ground_state": {"method": "r²SCAN", "program": "dft", "energy_above_hull_meV_per_atom": 0, "magnetic_order": "antiferromagnetic"}, "notes_on_the_results": {"notes": ["The free electrons' plasma energy is 1.94 eV (1.8 across c and 2.1 along c). The plasmon is given for light polarised along c, where the crystal conducts best. That polarisation's ε₁ first rises through zero at 0.27 eV, but with an ε₂ of 78 that is too damped to count as a plasmon. The lowest zero that is sharp, or has little loss, is the plasmon at 15.81 eV.", "For light polarised along c, the ε₂ of the transitions between bands is already over 1 at 0.3 eV, the lowest energy that is looked at, so no onset is given. A clear window, in which it stays under 1 just above the plasmon, is looked for only where the plasmon lies under 5 eV.", "At 633 nm, depending on the polarisation, it reflects 46% across c and 52% along c, a contrast of 7 points by the unrounded values.", "The absorption of a small sphere of it in water has no strong, clear peak between 0.5 and 5 eV, but rises to 45 μm² per μm³ by 5 eV. The sphere's plasmon needs ε₁ near −3.5 and a small ε₂.", "From 3.95 eV to 5.51 eV, ε₁ is negative for one polarisation and positive for another, and that is the widest of several such stretches. But to count as hyperbolic it has to be larger in size than ε₂ in both, and no such range is 0.05 eV wide. Within that stretch it comes nearest at 4.16 eV, where ε is 2.8 + 12i across c and −1.6 + 12i along c.", "The order of its spins splits polarisations that the structure makes alike, so its contrast between polarisations and any hyperbolic range may owe something to that order, and aren't given as values.", "The remaining notes are on the crystal's structure and ground state.", "Its volume ends 7% larger than in the measured structure from which it began, which is beyond the usual error.", "The ground state's moments on uranium are the spins alone, without the orbital moments that spin–orbit coupling brings. The real moments on uranium, and their order, may be quite different, and in many such metals they vanish.", "In its magnetic order, a distortion strains the crystal by up to 2.0% and shifts atoms by up to 0.06 Å, which is averaged out in the structure that is given."]}, "run_times": {"this_property": ["r²SCAN single point with independent-particle optics (10 atoms, 576 k-points, 98 empty bands, spin-polarised): 24 min on 16 vCPUs (AMD EPYC)."]}}